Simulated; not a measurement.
{"property": "charge levels of a point defect", "host": "wurtzite ZnO", "formula": "ZnO", "space_group": "P6_3mc", "defect": "Mg on a site of Zn", "symbol": "Mg_Zn", "method": "The defects' values and the gaps are calculated by DFT, and not measured. The main ones are the hybrid HSE06's, with PBE0's and r²SCAN's beside them where those were obtained. The program is the DFT code, a plane-wave PAW code, at 420 eV, with one mean-value k-point in each supercell. In every functional the cell is held at r²SCAN's lattice, and the host's sites and the distances between them are r²SCAN's. At each charge r²SCAN relaxed many starts in the small cell (sites, bonds made or broken, spins and random moves), and the best of those in the main cell. HSE06 then relaxed the best few at the charges that might be stable, with further starts where a carrier might settle on one atom. PBE0, whose gap is wider, relaxed HSE06's lowest states again. Charged cells have Kumagai and Oba's correction (Phys. Rev. B 89, 195205), by our own code, with the static permittivity. Band edges are the perfect crystal's in the same functional, a hybrid's from a coarse mesh plus r²SCAN's change to a fine one, and they aren't shifted to the measured gap. As a check of the size, r²SCAN's lowest structures were relaxed again in the large cell. There is no spin–orbit coupling, dispersion term or vibrational energy. Each run's spin is collinear and fixed. Open shells with no net spin were tried only on dangling bonds in a covalent crystal, or where some moments had turned over by themselves. Holes on separate anions were mostly tried only with parallel spins, so their net spin is undecided.", "known_error": "Against 60 measured levels of pairs, most of them in Si and none a deep one in an oxide, this method's HSE06 missed by 0.09 eV on average and by at most 0.42, so close levels or spins may be in the wrong order, and 14 of the 60 came out metastable or at or beyond a band's edge. Against 18 measured binding energies HSE06 missed by 0.21 eV on average and by at most 0.74, nearly always binding too strongly. Other functionals' values weren't checked against measurements. Levels in wide-gap oxides and nitrides are probably less sure, since they move with the share of exact exchange. The large cell moved about 95% of r²SCAN's levels and bindings by 0.09 eV or less, though it tends to move a layered host's further. Searching 61 defects again, with three times the random moves, found a lower state in HSE06 for 5 of them, by 0.2 to 0.5 eV, and at 7 of 183 stable charges.", "definitions": "Each charge has the lowest sites, shape and spin that were found for it, so a level may join states on unlike sites. Levels are thermodynamic. Stable charges, structures and unlabelled values are HSE06's. A level at or just beyond an edge is of a localised state, and may lie inside the real gap, above all where HSE06's is too narrow. Another functional's values are for the same charges, from its own valence band, and may lie outside its own gap. They're left out where no such state was obtained in it, or its lowest isn't counted. A state isn't counted if a carrier has over 30% of its weight spread on the far half of the atoms, so shallow, hydrogen-like levels are missing, and such a donor or acceptor shows as charged across the gap. Nor is one in which the host breaks down at an extreme charge, by joining its anions with more holes than the parts bring or by further atoms leaving their sites, though most that have a milder charge's shape do count, as do most pairs with v_O at +2. Such states weren't searched in full. A state's energy is its cell's less the perfect cell's, with its electrons exchanged at the valence band's top and no reservoir for its atoms. Its nearest atoms are in Å from its middle. An atom's moment is the spin in its share of the cell, which can be a neighbour's dangling bond's. A small v is a vacancy.", "notes_with_values_in_HSE06_unless_they_name_another_method": [], "band_gap_eV": {"HSE06": 2.53, "PBE0": 3.21, "r2SCAN": 1.24}, "stable_charges_in_HSE06": [0], "charge_transition_levels": [], "states": [{"method": "HSE06", "charge": 0, "stable_for_fermi_levels_eV": [0.0, 2.53], "net_spin_μB": 0, "structure": "One Mg lies on a 4-fold site of Zn, with 4 O at 1.96 to 1.97 Å.", "energy_eV": {"HSE06": 1392.501}, "of_which_Kumagai_Oba_correction_eV": 0, "nearest_atoms": ["Mg 0.00 0.00 0.00", "O 1.61 -0.93 -0.61", "O 0.00 1.86 -0.61", "O -1.61 -0.93 -0.61", "O 0.00 0.00 1.97"]}], "search": {"charges_tried": [-2, -1, 0, 1], "r2SCAN_relaxations_in_the_small_cell": 145, "r2SCAN_relaxations_in_the_main_cell": 4, "HSE06_relaxations": 5}, "host_crystal": {"lattice": "relaxed in r²SCAN", "primitive_cell_Å": ["3.2351 0.0000 0.0000", "-1.6176 2.8017 0.0000", "0.0000 0.0000 5.2112"], "atoms_Å": ["Zn 0.0000 1.8678 5.2096", "Zn 1.6176 0.9339 2.6040", "O 0.0000 1.8678 1.9767", "O 1.6176 0.9339 4.5823"], "static_permittivity_in_r2SCAN_xx_yy_zz": [8.8, 8.8, 9.7], "supercells": {"small": {"atoms": 72, "nearest_image_Å": 10}, "main": {"atoms": 140, "nearest_image_Å": 12.4, "matrix": [[2, 4, -1], [1, -3, -1], [-4, -3, -1]], "k_point": [0.23, -0.23, 0.25]}, "large": {"atoms": 280, "nearest_image_Å": 16}}}, "run_times": ["search of many r²SCAN relaxations, four at a time, in the small cell, 4 runs (72 atoms): 267 to 941 s each on 16 vCPUs (AMD EPYC).", "r²SCAN relaxation, in the main cell, 5 runs: 40 to 150 s each on 8 vCPUs (AMD EPYC).", "HSE06 band edges, in the primitive cell (4 atoms): 8 s on 32 vCPUs (AMD EPYC).", "r²SCAN band edges, in the primitive cell, 2 runs (4 atoms): 5 to 10 s each on 32 vCPUs (AMD EPYC).", "HSE06 relaxation, in the main cell, 6 runs: 5 to 35 s each on one H100.", "r²SCAN relaxation, in the large cell: 57 s on 32 vCPUs (AMD EPYC).", "r²SCAN relaxation, in the large cell: 5 s on one H100.", "PBE0 relaxation, in the main cell, 2 runs: 5 to 6 s each on one H100.", "PBE0 band edges, in the primitive cell (4 atoms): 7 s on 32 vCPUs (AMD EPYC)."]}